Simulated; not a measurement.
{"formula": "NaNbF6", "space_group": "R-3", "property": "spin–orbit splittings at the band edges", "method": {"name": "r²SCAN with spin–orbit coupling", "program": "dft", "known_error": "In our tests on 11 semiconductors with no atom heavier than tellurium, r²SCAN's split-off energies were typically 5% under the measured ones (in Carrier and Wei, arXiv:cond-mat/0403409), while its gaps are usually too narrow, and its spin splittings have had only one test against measurement (Sakano et al., arXiv:1205.3005)."}, "notes": ["The bands, and so the gap, were made self-consistent with spin–orbit coupling, with no atom moved.", "The crystal has an inversion, which with time reversal keeps every level twofold, so no band's spins are split.", "The remaining notes are on the crystal's structure and ground state.", "The gap of a halide in r²SCAN is typically 25 to 35% too narrow, by our tests."], "values": {"r²SCAN_gap_without_the_coupling_eV": 6.22, "r²SCAN_gap_with_the_coupling_eV": 6.17, "valence_top_at": "Γ", "conduction_bottom_at": "Γ", "valence_spin_splitting_meV": 0, "valence_spin_splitting_coefficient_α_eV_Å": 0, "conduction_split_off_energy_eV": 0.13, "conduction_spin_splitting_meV": 0, "conduction_spin_splitting_coefficient_α_eV_Å": 0}, "structure": {"cell": {"a": 5.749, "c": 14.553}, "sites": [["Na", "3a", 0, 0, 0], ["Nb", "3b", 0, 0, 0.5], ["F", "18f", 0.0296, 0.4525, 0.2422]], "relaxed_in": "r²SCAN", "starting_structure": "a guess, made by putting other elements into another crystal's structure, and relaxing or resizing it with learned potentials"}, "ground_state": {"method": "r²SCAN", "program": "dft", "energy_above_hull_meV_per_atom": 0, "magnetic_order": "none"}, "notes_on_the_results": {"notes": ["Without the coupling, the valence edge at Γ has three levels within 61 meV. With it, the second pair of levels there lies 18 meV lower than the first, and the third 76 meV lower. The closest fit to one threefold level has a split-off energy of 32 meV. That doesn't count as a value, since unrelated levels can fit so small an energy by chance.", "Without the coupling, the conduction edge at Γ has three levels within 8.2 meV. With it, the second pair of levels there lies 5.5 meV higher than the first, and the third 138 meV higher. That fits one threefold level which the crystal field has split, with a split-off energy of 135 meV, though the levels' orbitals weren't examined."]}, "run_times": {"this_property": ["r²SCAN+SOC single point with band energies (8 atoms, 4×4×4 k-mesh, with a search for the band edges over many further k-points): 6 s on 16 vCPUs (AMD EPYC)."]}}